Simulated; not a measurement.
{"material": "amorphous In₃₉Sn₃₈Ga₂₃ oxide", "nominal_atomic_percent": {"Ga": 8.55, "In": 14.5, "O": 62.83, "Sn": 14.13}, "how_its_cells_were_made": "The learned potential PET-MAD-S 1.6 cooled 6 melts of about 100 atoms (starting temperature 3400 to 4200 K) at 76 to 91 K/ps, with its pressure corrected to DFT's, to 45% of their starting temperature, and then to 300 K in a few ps. VASP, in r²SCAN+rVV10 without spin, then relaxed each glass's atoms and volume at 0 K. Springs kept the hot anions from pairing. So fast a quench leaves more disorder than a real glass has, and the composition may really crystallise or unmix.", "cells": 6, "density": {"method": "The volume that VASP's r²SCAN+rVV10 gave after the learned potential's quench.", "known_error": "It was 4% from the measured density (root mean square) in 45 oxide glasses and dense films.", "g_per_cm3": 6.49}, "thermal_conductivity": {"method": "Calculated by the harmonic theory of Allen and Feldman, in r²SCAN+rVV10 without spin, by our plane-wave PAW DFT code. That relaxed each cell's atoms again at its volume, to 0.003 eV/Å, and found its force constants by perturbation theory, at 500 eV and Γ. They were interpolated to 4×4×4 wavevectors, with the long-ranged forces of the Born charges. A mode's diffusivity sums its couplings to the others by the heat flux, and we gave that sum's delta function a Gaussian's standard deviation of 1 to 1.1 meV, which is four spacings of the lower half of the modes. The modes have Bose–Einstein statistics, and the structure is frozen at every temperature. Anharmonicity, the long free paths of sound waves, any electrons' heat and a film's interfaces are left out.", "known_error": "It usually reads low, and it failed its check on films. For about 55 bulk oxide glasses at room temperature, it gave a median 0.8 of the measured value, and 0.65 to 1.1 for eight in ten. About a quarter of those were measured as diffusivities, which we multiplied by our own heat capacities. For 19 oxide and nitride films the median was 0.8 too, but that range was 0.5 to 1.6, and it predicted the changes between one laboratory's films no better than assuming none. In–Zn and In–Ga–Zn oxides read 0.45 to 0.75, and no oxide of Hf or Zr could be checked. Other temperatures are nearly unchecked, and the cold values can be much lower still, as Si₃N₄'s was at 100 K.", "numerical_tests": "In tests on three to fourteen oxide cells each, other k-points, a higher cutoff or HSE06 moved the value at 300 K by under 2%. Twice the atoms moved Al₂O₃'s by 2%, and SiO₂'s by −1 ± 8%. VASP's force constants, with our own sum, agreed within 3% in two cells.", "cautions": ["Some of these results are doubtful; see the notes after them."], "at_300_k_w_per_m_k": 0.806, "its_standard_error_over_the_cells": 0.007, "by_cell_at_300_k_w_per_m_k": {"1": 0.827, "2": 0.817, "3": 0.802, "4": 0.798, "5": 0.814, "6": 0.781}, "thermal_diffusivity_at_300_k_mm2_per_s": 0.322, "by_temperature_w_per_m_k": {"100 K": 0.444, "150 K": 0.588, "200 K": 0.688, "250 K": 0.758, "300 K": 0.806, "400 K": 0.866, "500 K": 0.899, "600 K": 0.919}, "notes_on_the_results": {"cautions": ["In cells 2 and 5, some interpolated modes away from Γ are imaginary, and are left out."]}}, "minimum_thermal_conductivity": {"method": "Cahill and Pohl's formula, for comparison, with the speeds of sound from Voigt's averages of VASP's r²SCAN+rVV10 elastic constants. For those a learned potential proposed how the ions follow a strain.", "known_error": "For about 75 oxides and nitrides, the value at 300 K was a median 1.0 times the measured one, and 0.7 to 1.6 for eight in ten. Such cells' Young's moduli average about a fifth under the measured ones, so the speeds are probably a tenth low.", "longitudinal_and_transverse_speeds_km_per_s": [5.13, 2.59], "at_300_k_w_per_m_k": 0.94, "at_high_temperature_w_per_m_k": 1.1}, "thermodynamics": {"method": "Our harmonic sums over the same r²SCAN+rVV10 modes of our DFT code, at constant volume.", "known_error": "They weren't checked against measurements. They leave out anharmonicity, expansion, the glass transition and the configurational entropy.", "heat_capacity_j_per_g_k": {"100 K": 0.166, "150 K": 0.245, "200 K": 0.306, "250 K": 0.352, "300 K": 0.386, "400 K": 0.428, "500 K": 0.452, "600 K": 0.467}, "vibrational_entropy_at_300_k_j_per_k_and_mole_of_atoms": 20.6, "zero_point_energy_mev_per_atom": 66.2}, "vibrations": {"method": "Our sums over the same harmonic r²SCAN+rVV10 modes and Allen–Feldman diffusivities of our DFT code, with the cells pooled. A participation ratio is 1 where all atoms share a mode's energy equally.", "known_error": "They weren't checked against measurements. In four cells of various glasses, VASP's wavenumbers agreed within about 5 cm⁻¹ (root mean square). So small a cell describes the lowest band poorly, and overstates a localised mode's participation ratio.", "columns": ["per cent of the modes", "their mean diffusivity in mm²/s", "per cent of the conductivity at 300 K", "their mean participation ratio at Γ", "per cent of the infrared intensity at Γ, by the Born charges of every cell"], "by_wavenumber_per_cm": {"0 to 50": [1.7, 0.989, 6.7, 0.17, 0.2], "50 to 100": [7.9, 0.507, 16.0, 0.27, 1.1], "100 to 150": [10.9, 0.419, 17.9, 0.31, 2.2], "150 to 200": [9.8, 0.385, 14.4, 0.37, 4.0], "200 to 250": [9.0, 0.302, 10.1, 0.38, 6.4], "250 to 300": [7.8, 0.233, 6.4, 0.38, 7.3], "300 to 350": [6.5, 0.223, 4.8, 0.34, 10.1], "350 to 400": [6.0, 0.216, 4.0, 0.27, 9.2], "400 to 450": [6.0, 0.24, 4.2, 0.25, 13.6], "450 to 500": [5.9, 0.252, 4.0, 0.26, 13.3], "500 to 550": [6.1, 0.251, 3.8, 0.26, 10.0], "550 to 600": [5.8, 0.235, 3.1, 0.25, 6.9], "600 to 650": [5.4, 0.209, 2.3, 0.22, 6.7], "650 to 700": [4.8, 0.184, 1.6, 0.17, 4.4], "700 to 750": [3.6, 0.11, 0.6, 0.11, 2.6], "750 to 800": [2.3, 0.041, 0.1, 0.05, 1.7], "800 to 850": [0.3, 0.012, 0.0, 0.02, 0.2], "850 to 900": [0.2, 0.001, 0.0, 0.02, 0.1]}}, "dielectric_response": {"method": "Perturbation theory in r²SCAN+rVV10 by our DFT code, on a shifted 2×2×2 mesh, with the ions' part from the harmonic modes at Γ. One soft mode can dominate that part in a cell, so these are medians over every cell.", "known_error": "These weren't themselves checked against measurements. In 356 oxide cells both constants were a median 2% above those of a method in VASP, whose static constant erred by about 25% against measured oxides. That one was 1.6 to 1.8 times too high for five of nine films with much La or Zr, and only 0.4 to 0.6 of the four highest measured constants, those of Nb₂O₅, SrTa₂O₆, LaLuO₃ and a bismuth borate.", "electronic_dielectric_constant": 4.23, "static_dielectric_constant": 15.4, "mean_born_charges_e": {"Ga": 3.05, "In": 3.33, "O": -2.09, "Sn": 4.02}}, "run_times": ["r²SCAN+rVV10 relaxation, perturbation theory with a field and Allen–Feldman sums in our DFT code, 6 runs (97 to 102 atoms): 562 to 992 s each on 16 vCPUs (AMD EPYC)."]}